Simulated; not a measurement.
{"formula": "FeIr2", "space_group": "C2/m", "property": "magnetic ground state among collinear orders", "method": {"name": "r²SCAN", "program": "dft", "known_error": "On metals of V to Ni other than oxides and halides in our tests, it told rightly whether a magnet has a net moment or is an antiferromagnet in 82 of 96, made strong magnets' net moments 14% too large on average, and gave moments to 13 of 22 that have no magnetic order. Its competing phases and elements may have used any of our builds. Put on one zero, their energies agreed within 0.13 meV per atom in nine of ten, but about one magnetic run in fifty ended in another state."}, "notes": ["The moments are spins alone, and a site's is that within a sphere whose radius is about 0.4 of its atom's shortest bond.", "The values with spin–orbit coupling rest on a further run, with no atom moved and the spins started along c. All the others leave it out.", "r²SCAN puts the magnetic metals Cr, Fe and Co too low in energy beside many of their compounds, so one that has been made can seem unstable, most of all where that element is among its competing phases.", "Plain r²SCAN's moments in the antiferromagnetic metals that we tested were about right where the measured ones are large, but 1 to 2 μB too high where those are about 2 μB or less. Plain r²SCAN also gives moments, small or large, to many metals that have no magnetic order."], "caution": "Some of these results are doubtful; see the notes after them.", "values": {"magnetic_order": "antiferromagnetic", "kind_of_order_is_decided_in_this_method": true, "net_moment_μB_per_formula_unit": 0.0, "site_moments_μB": {"Fe": [3.08, -3.08]}, "with_spin_orbit": {"sizes_of_spin_moments_μB": {"Fe": 3.06}}, "without_it_on_the_same_k_points": {"sizes_of_spin_moments_μB": {"Fe": 3.08}}, "list_of_orders": [{"order": "the ground state's order (spins opposed in none of the Fe–Fe pairs at 2.67 Å, all at 2.71 Å, none at 4.64 Å and all at 4.68 Å)", "energy_meV_per_magnetic_atom": -80}, {"order": "spins opposed in all of the Fe–Fe pairs at 2.67 Å, all at 2.71 Å, all at 4.64 Å and none at 4.68 Å", "energy_meV_per_magnetic_atom": -53}, {"order": "spins opposed in none of the Fe–Fe pairs at 2.67 Å, none at 2.71 Å, all at 4.64 Å and none at 4.68 Å", "energy_meV_per_magnetic_atom": -53}, {"order": "spins opposed in all of the Fe–Fe pairs at 2.67 Å, half at 2.71 Å, half at 4.64 Å and half at 4.68 Å", "energy_meV_per_magnetic_atom": -51}, {"order": "parallel spins", "energy_meV_per_magnetic_atom": 0}]}, "structure": {"cell": {"a": 8.562, "b": 3.795, "c": 5.35, "beta": 110.37}, "sites": [["Fe", "4i", 0.1642, 0, 0.082], ["Ir", "4i", 0.1698, 0, 0.5889], ["Ir", "4i", 0.4946, 0, 0.2444]], "relaxed_in": "r²SCAN", "starting_structure": "a calculated one from the Alexandria database"}, "ground_state": {"method": "r²SCAN", "program": "dft", "energy_above_hull_meV_per_atom": 65}, "notes_on_the_results": {"notes": ["By their coarse meshes of k-points, the list's energies can be several meV off.", "Another structure of this formula, one from Alexandria in space group C2/m too but with its atoms arranged differently, lies 15 meV per atom below the crystal.", "Spins are parallel out to 2.64 Å, and opposed in all of the Fe–Fe pairs at 2.72 Å and in none at 3.80 Å.", "This is the lowest state found from 13 collinear starts. The list's distances and energies, per Fe, are from rougher runs with fewer k-points, on the structure relaxed from parallel spins. With the two compared states relaxed and with the full k-points, this state lies 98 meV per Fe below parallel spins. The list leaves out further states, from −42 up."]}}